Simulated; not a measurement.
{"formula": "Mg2NF", "space_group": "I4_1/amd", "property": "point defect", "of": {"defect": "Mg vacancy"}, "method": {"name": "r²SCAN supercell at one k-point, searched from several starting structures in PBEsol, corrected for its size, and set against HSE06's band edges", "program": "VASP 6.6.1, with our DFT code for the band edges and the permittivity, and pydefect 0.10.1 for the correction", "known_error": "This sort of defect wasn't checked systematically, but donors' levels deeper than 0.1 eV were 0.4 eV from measured ones on average, and anion vacancies' 0.6 eV, and localised holes were up to 0.8 eV too deep; formation energies were 0.5 eV off for Schottky and Frenkel pairs, nearly all in halides, and a like calculation of neutral oxygen vacancies was 0.8 eV off."}, "notes": ["Charges from +4 to −2 were calculated, in a supercell of 72 atoms whose images lie 10.1 Å apart. There, at one mean-value k-point, away from Γ, VASP relaxed 39 defect structures with PBEsol, and then, with r²SCAN, the best at each charge that the defect held. A relaxation stops, often at its first step in the second functional, once it is predicted to gain under 4 meV more in the first or 8 meV in the second, and that gain is counted. One that runs out of steps may have up to 50 meV left. The size correction (after Kumagai and Oba) uses a static permittivity of 9.0 to 12.5 by axis.", "At a charge of 0 or above, the vacancy's holes can bond the anions around it in many ways. So further starting structures brought those anions together, or moved one towards the empty site. The most promising new structures, if any, were also relaxed in r²SCAN, and count where it finds them clearly lower. A still lower one isn't ruled out.", "F₂ and N₂ are taken as no richer than at 1000 K and 1 bar, and all else is at 0 K.", "The remaining notes are on the crystal's structure and ground state.", "The gap in r²SCAN is typically 20 to 30% too narrow, by our tests."], "caution": "Some of these results are doubtful; see the notes after them.", "structure": {"origin_choice": 2, "cell": {"a": 4.173, "c": 10.054}, "sites": [["Mg", "8e", 0, 0.25, 0.0874], ["N", "4a", 0, 0.75, 0.125], ["F", "4b", 0, 0.25, 0.375]], "relaxed_in": "r²SCAN", "starting_structure": "a calculated one from the Materials Project"}, "values": {"host_band_gap_eV": 3.6, "stable_charges": null, "transition_levels": [{"charges": "0/-1", "above_valence_band_eV": null, "below_conduction_band_eV": null}, {"charges": "-1/-2", "above_valence_band_eV": 1.9, "below_conduction_band_eV": 1.7, "kind": "hole localised at the defect"}], "formation_energy_with_fermi_level_at_valence_band_top_eV": {"+4": 3.81, "+1": 4.63, "0": null, "-1": 5.42, "-2": 7.32}, "formation_energy_with_fermi_level_in_mid_gap_eV": 3.62, "growth_for_these_energies": {"favours_the_defect": "most", "chemical_potentials_from_elements_at_0_K_eV": {"Mg": -0.85}, "in_equilibrium_with": ["N₂ gas at 1000 K and 1 bar", "solid Mg₃N₂ from the Materials Project"]}, "opposite_growth": {"chemical_potentials_from_elements_at_0_K_eV": {"Mg": 0.0}, "in_equilibrium_with": ["elemental Mg"], "adds_to_formation_energy_eV": 0.85}, "unpaired_electrons": {"-1": 1, "-2": 0}, "capture_of_a_carrier": {"charge_before": -1, "captures": "electron", "zero_phonon_line_eV": 1.7, "relaxation_energy_eV": 1.02, "mean_phonon_energy_meV": 58, "huang_rhys_factor": 17.6, "classical_barrier_to_nonradiative_capture_eV": 0.11, "emission_peak_if_radiative_eV": 0.68, "emission_width_at_300_K_eV": 0.64}}, "ground_state": {"method": "r²SCAN", "program": "our DFT code", "energy_above_hull_meV_per_atom": 4, "magnetic_order": "none"}, "notes_on_the_results": {"notes": ["Aligned by the mean electrostatic potential, HSE06's valence-band top lies 0.63 eV below r²SCAN's, and its conduction-band bottom 0.07 eV above r²SCAN's, whose gap is 2.90 eV with the supercell's settings. Unless it is said below, a deep level stays put while those edges move, so its depth changes by that edge's shift.", "The level (0/−1) isn't given: a further hole may well be held like the one before it, but this method can't show how deeply. At the level (−1/−2) the hole is localised on a single N (one with 5 Mg neighbours). Its energy is taken from the orbital that it empties, in the distorted cell with that orbital filled, since r²SCAN would spread it out, and moves with the valence-band top from r²SCAN to HSE06.", "At a charge of −2, its 3 nearest N (at first 2.13 Å away) move about 0.2 Å outwards, and its 2 nearest F (at first 2.12 Å away) move about 0.15 Å outwards. At a charge of +1, with one unpaired electron and 88% of the atoms' spin on two N, one F atom nearby moves 2.9 Å, into the empty site, and then has 4 Mg at 2.05 to 2.43 Å, and two N have formed a bond of 1.41 Å. At a charge of +4, one N atom nearby moves 1.4 Å towards the site, and then has 1 N at 1.17 Å, while one other N atom moves 1.4 Å towards the site. At a charge of −1 the defect has the localised hole. 74% of its orbital is on one N, with 7% on one Mg nearby. The N's 5 bonds to Mg, of 2.02 to 2.07 Å, lengthen by between 0.07 and 0.12 Å. Farther out, one F at 3.23 Å moves most, by 0.23 Å.", "These energies put the crystal 4 meV per atom above its competing phases of other formulas, which is within the functional's error, so it is taken as level with them, which narrows the chemical potentials' range or fixes them.", "At a charge of −1 the defect can capture an electron from the conduction-band bottom, which frees 1.70 eV. The atoms then move, by 1.8 amu^½ Å in mass-weighted distance, and give 1.02 eV to phonons, so the emission peaks at 0.68 eV. Of that relaxation, 0.38 eV is the correction for the cell's size, mostly for the ions' polarisation beyond it. The motion and its forces are only those within the cell. By the forces that set off that motion, the phonons' mean energy is 58 meV, and so the Huang–Rhys factor is 18. That makes the band 0.57 eV wide at half its height in the cold, and 0.64 eV at 300 K. The two states' parabolas cross 0.11 eV up, which is the classical barrier to capture without light. Any error in HSE06's gap passes into these energies. Stiff modes rule the phonons' mean energy, so the Huang–Rhys factor is a lower bound. In our tests in GaN, this method's emission peaks were 0.15 to 0.9 eV too low.", "These further numbers aren't settled. States at a charge of +3, +2 and 0 aren't counted, since this method can't put a further, loosely held hole on the same footing as the trapped first one. If they are counted, then by r²SCAN's own states, at +4, +3, +2, +1, 0, −1 and −2, without the trapped one, (+4/+3) lies 1.51 eV inside the valence band, (+3/0) lies 0.82 eV above the valence-band top, (0/−1) lies 1.07 eV above the valence-band top and the metastable (+3/+2) lies 1.19 eV above the valence-band top.", "By this method a hole also traps itself in the perfect crystal, by 0.33 eV, so no more than the rest of its depth binds it to the defect. Whether a charge more positive than 0 is stable isn't known, since that turns on an energy that this method can't give.", "These numbers aren't settled, and are only for information. The charges that came out stable are +4, +1, −1 and −2. With the Fermi level at the valence-band top, the formation energy came out at 5.21 eV or less at a charge of 0. A bound isn't a run's energy, but that of the next charge with a weakly bound carrier added. Counted from the valence-band top, the runs put the level (+4/+1) at 0.27 eV and the level (+1/−1) at 0.39 eV.", "The size correction reaches 2.7 eV, so the energy at a charge of +4 is less sure. At a charge of +1 it has in effect become F on Mg's site beside a vacancy of F. No barrier to that change was calculated, so a plain vacancy may persist, with other levels. Only the nearest neighbours are listed, so longer bonds may be left out. HSE06 often makes so wide a gap too narrow, by a few tenths of an eV or, in the widest, by over 2 eV, so levels may lie further from one edge or both than is given, and one just inside the true gap may be missed. The edges' error also passes into the formation energies of charged states, and of those with a shallow or localised carrier."]}, "run_times": {"this_property": ["Our DFT code, r²SCAN single point (8 atoms, 128 k-points): 5 s on 4 vCPUs (AMD EPYC).", "Our DFT code, HSE06 single point with band energies (8 atoms, 147 k-points, bands at 2 k-points): 20 s on 16 vCPUs (AMD EPYC).", "Our DFT code, r²SCAN single point with band energies (8 atoms, 243 k-points, bands at 4 k-points): 4 s on 4 vCPUs (AMD EPYC).", "Our DFT code, r²SCAN DFPT Γ-point phonons, permittivity and Born charges with their ground state (8 atoms, 200 k-points, further k-points of its own for the field's response): 12 s on 16 vCPUs (AMD EPYC).", "pydefect, finite-size charge corrections, 44 runs: 2 to 4 s each on 4 vCPUs, summing to 1.7 min.", "Its runs, timed or not, include those on the perfect crystal, and any on an element, but not those behind its hull of competing phases."]}}